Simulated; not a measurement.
{"formula": "HgSb4S8", "space_group": "C2/c", "property": "an insulator's band gap by Slater's half-occupation idea, a semilocal stand-in for GW", "method": {"name": "the DFT-1/2 method, starting from the crystal as relaxed in r²SCAN+rVV10", "program": "VASP 6.6.1; Quantum ESPRESSO 7.5 for the free atoms' tabulated potentials", "run_in": "PBEsol-1/2", "in_general": "Ferreira, Marques and Teles's method (2008) adds to PBEsol the change in an atom's potential on losing half an electron, cut off to give the widest gap. It is self-consistent, without spin–orbit coupling. Against Tran and Blaha's measured gaps (2017), ours average 0.3 eV too wide for 32 semiconductors (at worst 1.0), and too narrow for five wide-gap oxides (0.5), seven wide-gap halides (1.0), and copper(I) oxide and halides (0.9). Quantum ESPRESSO's atomic code gives that change in the potential, and VASP the levels. Our own scripts trim the change, add it to the PAW data, choose the shells and radii, and find the band edges.", "caveats": ["Its base functional and its rule for d shells were kept here partly because the alternatives overshot measured gaps further, and this crystal may have been among those compared."]}, "caution": "Some of these results are doubtful; see the notes after them.", "structure": {"cell": {"a": 21.714, "b": 3.926, "c": 30.305, "beta": 104.1}, "sites": [["Hg", "4a", 0, 0, 0], ["Hg", "4e", 0, 0.5022, 0.25], ["Sb", "8f", 0.0745, 0.0202, 0.8693], ["Sb", "8f", 0.0746, 0.4828, 0.1193], ["Sb", "8f", 0.2142, 0.4727, 0.0423], ["Sb", "8f", 0.2142, 0.0449, 0.7921], ["S", "8f", 0.0387, 0.0023, 0.672], ["S", "8f", 0.0387, 0.4982, 0.4221], ["S", "8f", 0.0924, -0.0022, 0.5596], ["S", "8f", 0.0923, 0.4999, 0.3096], ["S", "8f", 0.1822, 0.4846, 0.2286], ["S", "8f", 0.1823, 0.0059, 0.9787], ["S", "8f", 0.2225, 0.0103, 0.6486], ["S", "8f", 0.2224, 0.4933, 0.8986]], "relaxed_in": "r²SCAN+rVV10", "starting_structure": "a measured one from the Crystallography Open Database"}, "values": {"band_gap_in_PBEsol-1/2_in_eV": 2.03, "excess_of_the_least_direct_gap_over_the_band_gap_in_PBEsol-1/2_in_eV": 0.06}, "notes_on_the_results": {"notes": ["Band gap in PBEsol-1/2, by VASP, on the structure that r²SCAN+rVV10 gave: 2.03 eV, indirect, from Γ to a point near k = (0.42, 0, −0.38). At their nearest, the two edges' k-points lie 0.13 Å⁻¹ apart. The least direct gap is 2.09 eV, at a point near k = (0.17, 0, −0.21). Here k is in the reciprocal axes of the conventional cell.", "In plain PBEsol, the valence top's projection on the atoms' orbitals is 81% S p and 12% Sb s. Sb 5s came to hold a quarter of it once another shell had been corrected. Half an electron was taken from each of S 3p and Sb 5s.", "The radii were scanned on a coarser k-mesh, where plain PBEsol gives a gap of 0.98 eV. With S 3p's potential cut off at 1.53, 1.79 and 2.09 Å, the gap is 1.93, 2.03 and 1.86 eV, against 0.99 without it, so 1.75 Å was taken, at the peak of a curve through those. With Sb 5s's potential cut off at 0.91, 1.06 and 1.24 Å, the gap is 2.01, 2.03 and 2.00 eV, against 1.91 without it, so 1.05 Å was taken, at the peak of a curve through those.", "With the correction, the projection is 66% S p and 24% Sb s at the valence top, and 43% Sb p, 25% S p and 15% S s at the conduction bottom. The tin and lead chalcogenides that we tested have such a top too, and their gaps came out too wide by about 0.6 eV or more, partly for want of spin–orbit coupling.", "Band gap in r²SCAN+rVV10 itself, by our DFT code in the ground state: 1.30 eV, indirect, from a point near k = (0.13, 0.22, 0.03) to a point near k = (0.42, 0, −0.36)."], "on_the_method": {"caveats": ["With the correction, the projection is 66% S p and 24% Sb s at the valence top, and 43% Sb p, 25% S p and 15% S s at the conduction bottom. The tin and lead chalcogenides that we tested have such a top too, and their gaps came out too wide by about 0.6 eV or more, partly for want of spin–orbit coupling."]}}, "run_times": {"this_calculation": ["VASP, PBEsol-1/2 ground state and band-edge search, with the coarser runs that choose the correction (52 atoms, 12 k-points): 4.9 h on 60 vCPUs (Intel Xeon)."]}}